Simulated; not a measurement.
{"formula": "Li6Mn2O7", "space_group": "P-1", "property": "refractive index and optical absorption", "method": {"name": "r²SCAN+U by independent particles, moved to HSE06's gap, without excitons, local fields, phonons or spin–orbit coupling", "program": "dft", "known_error": "We have no test on magnets, and in our tests on 54 other crystals with direct gaps over 1.2 eV, it missed the refractive index measured below the gap by 3% on average."}, "notes": ["In a magnet one shift for all transitions is crude, and those within an ion's own shell, which colour many such crystals, are missing.", "The onsets share the error of HSE06's gap. In our tests on 44 magnetic insulators of 3d metals, HSE06 missed the measured gap, mostly an edge of absorption, by 0.7 eV on average, and was usually too wide.", "The remaining notes are on the crystal's structure and ground state.", "In our tests on oxides, the gap in r²SCAN with a U missed measured ones by 0.5 eV on average, and was about as often too wide as too narrow.", "r²SCAN+U can choose the wrong magnetic order, or give one to a crystal that really has none."], "values": {"refractive_index_at_long_wavelengths": 2.09, "electronic_permittivity": 4.38, "refractive_index_at_589_nm": 2.18, "refractive_index_at_589_nm_by_polarisation": {"at 32° from c": 2.11, "at 49° from b": 2.21, "at 42° from a": 2.24}, "birefringence_at_long_wavelengths": 0.104, "birefringence_at_589_nm": 0.13, "abbe_number": 16, "onset_of_direct_absorption_at_1_per_μm_eV": 3.79, "onset_above_band_gap_eV": 0.12, "onset_of_direct_absorption_at_10_per_μm_eV": 4.03, "direct_absorption_at_589_nm_per_μm": 0, "efficiency_of_an_ideal_solar_cell_0.5_μm_thick_by_direct_absorption_percent": 0.3}, "structure": {"cell": {"a": 4.908, "b": 4.94, "c": 5.685, "alpha": 88.2, "beta": 73.24, "gamma": 78.19}, "sites": [["Li", "2i", 0.265, 0.5797, 0.4396], ["Li", "2i", 0.2762, 0.1309, 0.1681], ["Li", "2i", 0.2967, 0.1409, 0.691], ["Mn", "2i", 0.2453, 0.6378, 0.931], ["O", "1a", 0, 0, 0], ["O", "2i", 0.0048, 0.505, 0.771], ["O", "2i", 0.4635, 0.7604, 0.6442], ["O", "2i", 0.4858, 0.717, 0.1192]], "relaxed_in": "r²SCAN+U (U = 1.7 eV on Mn)", "starting_structure": "a calculated one from the Open Quantum Materials Database"}, "ground_state": {"method": "r²SCAN+U", "program": "dft", "energy_above_hull_meV_per_atom": 31, "magnetic_order": "antiferromagnetic"}, "notes_on_the_results": {"notes": ["Every transition is moved up by 1.24 eV, which makes the least direct gap 3.79 eV, as in HSE06. The band gap in HSE06 is 3.68 eV, and without phonons nothing is absorbed between the two.", "The transition across r²SCAN+U's least direct gap is weak: its Kane energy 2|p|²/m is 0.07 eV, as a mean over polarisations. The first transition at that point whose mean Kane energy is 1 eV or more lies 1.85 eV higher.", "Some polarisation reaches 1 per μm at 3.79 eV, and at 3.89 eV all of them do, a spread of 0.09 eV. The first polarisation lies nearly perpendicular to the ac plane and the last at 54° from c, 83° apart.", "Up to 11 eV, the mean ε₂, smoothed by 0.1 eV, has a peak of 6.5 at 6.2 eV."]}, "run_times": {"this_property": ["HSE06 single point with band energies (30 atoms, 32 k-points, bands at 3 k-points, spin-polarised): 59 s on 16 vCPUs (Intel Xeon).", "r²SCAN+U single point with independent-particle optics (30 atoms, 160 k-points, 178 bands, k·p interpolation between the k-points, spin-polarised): 2.3 min on 16 vCPUs (Intel Xeon).", "r²SCAN+U single point with independent-particle optics (30 atoms, 160 k-points, 1 k-point for the optics, 61 empty bands, spin-polarised): 77 s on 16 vCPUs (Intel Xeon).", "Together these used 73 vCPU-minutes."]}}